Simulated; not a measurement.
{"formula": "Cd4SeS3", "space_group": "R3m", "property": "point defect", "of": {"defect": "S on Se's site"}, "method": {"name": "HSE06 supercell at one k-point, with the atoms held where r²SCAN+rVV10 left them after a search in PBEsol, and corrected for its size", "program": "VASP 6.6.1, with our DFT code for the band gap and the permittivities, and pydefect 0.10.1 for the correction", "known_error": "This sort of defect wasn't checked systematically, but donors' levels deeper than 0.1 eV were 0.3 eV from measured ones on average, and anion vacancies' 0.5 eV."}, "notes": ["Charges from +2 to −2 were calculated, in a supercell of 56 atoms whose images lie 11.1 Å apart. There, at one mean-value k-point, away from Γ, VASP relaxed 15 defect structures with PBEsol, and then, with r²SCAN+rVV10, the best at each charge that the defect held. A relaxation stops, often at its first step in the second functional, once it is predicted to gain under 4 meV more in the first or 8 meV in the second, and that gain is counted. One that runs out of steps may have up to 50 meV left. The size correction (after Kumagai and Oba) uses a static permittivity of 9.2.", "An electron that might trap itself beside it wasn't sought. Only the nearest neighbours are listed, so longer bonds may be left out.", "The remaining notes are on the crystal's structure and ground state.", "The gap in r²SCAN+rVV10 is typically 20 to 30% too narrow, by our tests."], "caution": "The crystal's structure or ground state is in some doubt; see the notes after the results.", "values": {"host_band_gap_eV": 1.71, "stable_charges": [0], "transition_levels": []}, "structure": {"cell": {"a": 4.179, "c": 40.993}, "sites": [["Cd", "3a", 0, 0, 0], ["Cd", "3a", 0, 0, 0.2447], ["Cd", "3a", 0, 0, 0.4964], ["Cd", "3a", 0, 0, 0.7481], ["Se", "3a", 0, 0, 0.3091], ["S", "3a", 0, 0, 0.0617], ["S", "3a", 0, 0, 0.5582], ["S", "3a", 0, 0, 0.8099]], "relaxed_in": "r²SCAN+rVV10", "starting_structure": "a calculated one from the Alexandria database"}, "ground_state": {"method": "r²SCAN+rVV10", "program": "our DFT code", "energy_above_hull_meV_per_atom": 7, "magnetic_order": "none"}, "notes_on_the_results": {"notes": ["VASP then ran HSE06 on two of the defect's structures and on the perfect cell, with the atoms held. Those are the states that were stable in r²SCAN or might become so, and the hybrid hasn't tested any other charge. The valence-band top is the perfect cell's highest level, moved by r²SCAN's step from its k-point to the true top, and the gap of 1.7 eV is HSE06's by our DFT code.", "The defect is neutral at every Fermi level, with no level found in the gap. No positive state was found to be stable in the gap (though the crossing (+1/0) lies only 0.30 eV inside the valence band). No negative state was found to be stable in the gap.", "Counting from the valence-band top, the study from r²SCAN+rVV10's energies, in the same gap, has no level in the gap.", "At a charge of 0, it has 4 Cd at 2.52 to 2.55 Å, where Se had 4 Cd at 2.61 to 2.64 Å.", "The remaining notes are on the crystal's structure and ground state.", "Another structure of this formula, one from Alexandria in space group Pmn2_1, lies 5 meV per atom below the crystal."]}, "run_times": {"this_property": ["Our DFT code, r²SCAN single point, 2 runs (8 atoms): 6 s (64 k-points) and 13 s (196 k-points) on 4 vCPUs (AMD EPYC).", "Our DFT code, r²SCAN single point with band energies, 3 runs (8 atoms): from 8 s (64 k-points, bands at 7 k-points) to 15 s (64 k-points, bands at 41 k-points) on 4 vCPUs (AMD EPYC), summing to 33 s.", "Our DFT code, HSE06 single point (8 atoms, 100 k-points): 40 s on 16 vCPUs (AMD EPYC).", "Our DFT code, r²SCAN DFPT Γ-point phonons, permittivity and Born charges with their ground state (8 atoms, 128 k-points, 432-point k-mesh for the density and further k-points of its own for the field's response): 83 s on 16 vCPUs (AMD EPYC).", "pydefect, finite-size charge corrections, 16 runs: 2 to 3 s each on 4 vCPUs, summing to 37 s.", "Its runs, timed or not, include those on the perfect crystal, and the semilocal search for the defect's structures."]}}